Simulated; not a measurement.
{"material": "amorphous SiO₂/largely crystalline HfO₂ with an oxide layer of 50% Nd and 50% W", "family": "dipole layers between amorphous silica and largely crystalline hafnia", "design": {"dopant": "W", "codopant": "Nd", "share": 50}, "added_cations_1e14_per_cm2": {"Nd": 3.63, "W": 3.63}, "method": "Learned potentials made this structure. NEP89 quenched the two films, and PET-MAD relaxed them, and then, with every mass set to 25 u, melted the middle of the stack at 5000 K, held it at 3200 K for 4.5 ps, cooled it to 1400 K in 9 ps and then to 100 K, and relaxed it. r²SCAN in our DFT code at 500 eV (PAW, Γ point, dipole correction) then relaxed it for up to 12 steps, towards 0.12 eV/Å. Atoms tagged 0 stayed where the potentials put them, and those tagged 2 moved as one body. The undoped stacks' and crystalline oxides' values were calculated beforehand in our DFT code, with the same PAW files. A threshold shift is the vacuum step of a blank, which is the same stack with a layer of HfO₂, less this stack's. The learned potential is poor for open 4f shells, so it melted La in place of Nd, and only the DFT relaxation tells the two apart. There Nd is trivalent, with its 4f electrons held in the core, so their levels are left out of the gap.", "check_against_measurements": "This method missed its check: for six elements, differences between mean shifts were 0.32 V off, where 0.25 was allowed and predicting no change gives 0.44. That supports a large change's direction, and not its size. The other quantities are unchecked. No measured shift was compared for Nd. No measured shift was compared for W.", "limits": "There is no silicon channel, gate metal or fixed charge, and the layer was put at the interface by hand. The potentials have no explicit long-range electrostatics. PET-MAD's energies favour large dipoles more than r²SCAN's do, so it probably exaggerates differences between layers. The slab's free faces can set its gap. The melt's height is fixed by an assumed volume for each oxide, which the added thickness mostly repeats.", "note": "This is one small glass. Its step scatters from glass to glass by 0.6 to 1.2 V, depending on the layer, so only the mean of many is a prediction. A state's shares are as our DFT code divides it among the atoms, and another division would give other shares.", "caution": "Some of these results are doubtful; see the notes after them.", "zero_of_the_shifts": "The blank only adds HfO₂ to HfO₂, which should shift nothing, yet its vacuum step lies 0.26 ± 0.05 V from that of the stack with no layer, for an unknown cause. So the zero of these shifts is unsure by about that much, and those from the blank were mostly more negative than the measured ones.", "threshold_shift_of_all_cells_V": {"mean": -0.322, "standard_error": 0.081, "cells": 128, "mean_from_the_stack_with_no_layer": -0.058}, "r2SCAN": {"vacuum_step_hafnia_less_silica_eV": -3.096, "slab_gap_eV": 1.727, "highest_filled_state_shares": {"Si": 0.04, "O": 0.96, "Hf": 0.0, "Nd": 0.01, "W": 0.0}, "lowest_empty_state_shares": {"Si": 0.0, "O": 0.38, "Hf": 0.06, "Nd": 0.01, "W": 0.54}, "threshold_shift_V": 1.692, "largest_force_left_eV_per_angstrom": 0.168, "dopants": {"Nd": {"effective_coordination_number": 5.34, "oxygen_bond_angstrom": 2.36, "share_of_its_oxygens_on_Si": 0.29, "share_of_its_oxygens_on_Hf": 0.48}, "W": {"effective_coordination_number": 4.46, "oxygen_bond_angstrom": 1.836, "share_of_its_oxygens_on_Si": 0.11, "share_of_its_oxygens_on_Hf": 0.53}}, "Si_O_Si_bridges": 44, "oxygens_on_one_Si": 8, "O_O_bonds": 0}, "structure_from_the_learned_potentials": {"cell_angstrom": [10.5, 10.5, 30.0], "elements": "Si O Si O O Si Si O Si O O O O Si O Si O O O O Si O Si O O Si Si Si O O O O Si O O Si O O O Si O O O Si O Si O O O O O O O Si Si O O O O O O O Si Si Si O Si O O Si O O O Hf O O O Hf Hf O Hf O O O O O O O O O O Hf O O O Hf O O O Hf O O O O O Hf O O O Hf O Hf O Hf Hf O Hf O O O O O Hf Hf O Hf Hf O O O Hf O Hf Hf O O Hf O O O Hf O Hf Hf O O Nd O O O O W O O O W O O O Nd O W Nd O O O O Nd O W", "tags": "00001100011011111111101000011110101011010100110101001100111000000000110012211121221212212221111111212211222122122122121112221111221221122122211111111111111111111111111111", "positions_angstrom": [[4.75, 7.036, 8.6], [2.42, 5.132, 5.854], [0.911, 1.338, 6.119], [9.968, 1.146, 5.35], [8.389, 0.858, 11.967], [7.314, 5.643, 9.28], [4.015, 5.354, 6.231], [6.361, 6.863, 8.81], [9.177, 10.267, 5.783], [10.337, 7.992, 9.95], [5.669, 0.904, 11.838], [8.077, 5.046, 7.952], [4.643, 3.982, 12.142], [4.288, 0.697, 10.983], [6.177, 4.678, 10.055], [0.292, 8.108, 11.54], [2.883, 4.353, 10.269], [10.194, 3.292, 13.882], [4.554, 0.792, 9.387], [2.159, 8.856, 9.231], [1.547, 4.688, 9.365], [4.184, 5.686, 7.84], [3.014, 8.469, 10.555], [8.884, 2.545, 8.064], [4.571, 6.675, 5.443], [6.017, 2.934, 6.206], [1.333, 4.062, 6.447], [7.076, 1.545, 11.335], [1.931, 7.889, 11.607], [4.28, 2.077, 15.179], [3.695, 9.743, 11.285], [9.097, 10.41, 7.423], [0.978, 2.572, 13.247], [2.568, 8.235, 5.462], [3.272, 1.882, 11.376], [8.727, 3.839, 7.091], [10.393, 9.63, 11.959], [7.049, 1.324, 9.717], [7.56, 3.459, 6.002], [6.119, 4.396, 11.637], [10.188, 4.301, 6.454], [7.155, 3.115, 11.835], [1.618, 2.688, 5.613], [0.97, 7.788, 8.815], [1.522, 6.271, 8.935], [9.905, 0.559, 11.437], [4.386, 8.223, 7.539], [0.462, 1.607, 12.072], [6.209, 0.022, 7.458], [9.86, 0.72, 9.84], [0.701, 8.116, 7.281], [10.209, 9.089, 5.262], [0.276, 4.289, 10.228], [3.202, 3.497, 11.575], [6.171, 10.5, 5.828], [0.667, 1.459, 7.718], [8.36, 5.982, 10.4], [5.768, 4.732, 14.851], [4.133, 7.395, 10.063], [5.818, 1.536, 5.367], [7.659, 10.104, 5.252], [1.819, 3.884, 7.969], [4.148, 8.184, 5.917], [5.887, 1.155, 8.568], [1.2, 8.951, 5.976], [4.926, 4.071, 5.814], [9.696, 1.158, 8.309], [5.078, 9.391, 5.327], [1.709, 1.734, 14.484], [6.659, 6.027, 14.243], [1.77, 10.483, 5.988], [5.759, 2.565, 7.777], [4.129, 0.65, 20.915], [4.28, 2.458, 24.323], [0.279, 9.461, 22.735], [8.738, 2.001, 18.27], [3.781, 2.706, 19.616], [5.331, 9.501, 20.606], [6.946, 7.708, 23.22], [4.191, 7.806, 20.855], [4.282, 5.956, 24.322], [3.136, 0.708, 24.745], [7.246, 2.325, 15.209], [5.578, 7.706, 24.693], [0.469, 7.461, 16.505], [0.282, 5.96, 22.735], [5.53, 9.46, 22.736], [9.073, 0.227, 16.64], [0.327, 4.208, 24.69], [8.056, 2.458, 22.932], [8.058, 5.958, 22.93], [2.693, 7.676, 19.469], [1.07, 9.382, 18.907], [2.652, 6.197, 14.926], [3.718, 5.678, 19.706], [5.404, 6.133, 20.636], [9.392, 7.754, 20.682], [1.218, 2.409, 19.045], [8.386, 4.208, 24.743], [10.452, 5.945, 20.511], [5.527, 2.459, 22.736], [3.138, 7.709, 24.744], [1.463, 0.625, 21.024], [1.408, 7.722, 21.05], [0.276, 2.457, 22.732], [9.531, 2.457, 24.319], [3.135, 4.208, 24.747], [9.38, 4.125, 20.536], [5.577, 4.207, 24.692], [9.534, 9.457, 24.323], [1.287, 6.028, 19.003], [9.531, 5.957, 24.32], [0.33, 0.709, 24.692], [9.214, 6.153, 16.456], [1.694, 4.208, 23.219], [2.808, 9.459, 22.933], [2.739, 0.821, 19.444], [5.53, 5.957, 22.735], [2.739, 4.581, 17.219], [6.728, 7.77, 21.051], [1.427, 4.247, 21.029], [8.388, 0.71, 24.747], [4.282, 9.458, 24.322], [6.944, 0.708, 23.221], [8.461, 7.969, 17.142], [10.405, 9.592, 20.656], [7.943, 7.733, 19.23], [9.428, 0.807, 20.838], [2.805, 2.459, 22.934], [2.809, 5.957, 22.933], [5.467, 2.186, 20.68], [5.578, 0.71, 24.694], [1.694, 0.707, 23.218], [10.266, 9.232, 17.259], [3.802, 9.886, 15.294], [8.056, 9.458, 22.939], [1.696, 7.708, 23.218], [1.241, 10.277, 16.158], [8.387, 7.705, 24.746], [0.329, 7.709, 24.691], [6.944, 4.208, 23.218], [6.628, 0.597, 21.198], [10.472, 2.442, 20.663], [2.451, 4.178, 19.197], [6.451, 1.612, 18.973], [6.675, 5.574, 12.649], [5.252, 8.492, 16.617], [0.387, 5.001, 16.228], [5.912, 7.316, 14.847], [3.083, 1.204, 17.37], [8.214, 6.054, 14.706], [5.716, 3.084, 15.616], [6.42, 6.364, 18.897], [6.229, 4.172, 20.91], [6.546, 9.357, 18.9], [7.648, 0.446, 18.089], [8.384, 4.36, 16.751], [10.163, 7.052, 12.528], [5.661, 3.444, 17.314], [9.62, 2.602, 16.017], [9.116, 6.07, 18.773], [1.967, 6.082, 16.467], [7.628, 4.08, 18.836], [8.995, 9.659, 18.936], [3.082, 7.361, 17.401], [6.528, 0.168, 16.75], [2.031, 3.67, 12.7], [9.522, 5.015, 11.992], [3.742, 9.508, 19.062], [2.727, 0.711, 15.706]]}, "structure_after_r2SCAN": {"cell_angstrom": [10.5, 10.5, 30.0], "elements": "Si O Si O O Si Si O Si O O O O Si O Si O O O O Si O Si O O Si Si Si O O O O Si O O Si O O O Si O O O Si O Si O O O O O O O Si Si O O O O O O O Si Si Si O Si O O Si O O O Hf O O O Hf Hf O Hf O O O O O O O O O O Hf O O O Hf O O O Hf O O O O O Hf O O O Hf O Hf O Hf Hf O Hf O O O O O Hf Hf O Hf Hf O O O Hf O Hf Hf O O Hf O O O Hf O Hf Hf O O Nd O O O O W O O O W O O O Nd O W Nd O O O O Nd O W", "tags": "00001100011011111111101000011110101011010100110101001100111000000000110012211121221212212221111111212211222122122122121112221111221221122122211111111111111111111111111111", "positions_angstrom": [[4.75, 7.036, 8.6], [2.42, 5.132, 5.854], [0.911, 1.338, 6.119], [9.968, 1.146, 5.35], [8.393, 0.872, 11.979], [7.269, 5.607, 9.255], [4.015, 5.354, 6.231], [6.361, 6.863, 8.81], [9.177, 10.267, 5.783], [10.324, 7.925, 9.95], [5.663, 0.909, 11.833], [8.077, 5.046, 7.952], [4.609, 3.823, 12.078], [4.294, 0.643, 10.963], [6.101, 4.613, 9.952], [0.252, 7.999, 11.545], [2.841, 4.324, 10.29], [10.014, 3.075, 13.579], [4.568, 0.74, 9.378], [2.137, 8.864, 9.261], [1.534, 4.686, 9.358], [4.184, 5.686, 7.84], [3.0, 8.447, 10.57], [8.884, 2.545, 8.064], [4.571, 6.675, 5.443], [6.017, 2.934, 6.206], [1.333, 4.062, 6.447], [7.072, 1.541, 11.32], [1.902, 7.911, 11.634], [4.003, 1.734, 14.871], [3.733, 9.688, 11.31], [9.097, 10.41, 7.423], [0.896, 2.401, 13.123], [2.568, 8.235, 5.462], [3.22, 1.786, 11.304], [8.727, 3.839, 7.091], [10.202, 9.477, 11.98], [7.054, 1.326, 9.713], [7.56, 3.459, 6.002], [6.035, 4.34, 11.528], [10.188, 4.301, 6.454], [7.142, 3.123, 11.792], [1.618, 2.688, 5.613], [0.97, 7.788, 8.815], [1.535, 6.27, 8.947], [9.861, 0.424, 11.393], [4.386, 8.223, 7.539], [0.546, 1.37, 11.953], [6.209, 0.022, 7.458], [9.811, 0.626, 9.814], [0.701, 8.116, 7.281], [10.209, 9.089, 5.262], [0.258, 4.269, 10.217], [3.147, 3.387, 11.537], [6.171, 10.5, 5.828], [0.667, 1.459, 7.718], [8.253, 5.917, 10.435], [5.712, 4.343, 14.667], [4.108, 7.37, 10.061], [5.818, 1.536, 5.367], [7.659, 10.104, 5.252], [1.819, 3.884, 7.969], [4.148, 8.184, 5.917], [5.887, 1.155, 8.568], [1.2, 8.951, 5.976], [4.926, 4.071, 5.814], [9.696, 1.158, 8.309], [5.078, 9.391, 5.327], [1.378, 1.513, 14.46], [6.554, 5.716, 14.147], [1.77, 10.483, 5.988], [5.759, 2.565, 7.777], [4.085, -0.084, 20.52], [4.184, 1.713, 23.945], [0.183, 8.717, 22.357], [8.728, 1.354, 17.763], [3.736, 1.994, 19.272], [5.285, 8.761, 20.217], [6.85, 6.963, 22.842], [4.152, 7.063, 20.479], [4.186, 5.212, 23.944], [3.04, -0.036, 24.367], [6.949, 1.765, 14.742], [5.482, 6.962, 24.315], [0.505, 6.837, 16.18], [0.186, 5.215, 22.357], [5.434, 8.716, 22.358], [8.922, -0.484, 16.21], [0.231, 3.463, 24.312], [7.96, 1.713, 22.554], [7.962, 5.214, 22.552], [2.652, 6.914, 19.127], [1.002, 8.718, 18.537], [2.664, 5.569, 14.566], [3.662, 4.935, 19.371], [5.375, 5.379, 20.251], [9.333, 7.049, 20.243], [1.197, 1.684, 18.682], [8.29, 3.463, 24.365], [10.391, 5.22, 20.11], [5.431, 1.714, 22.358], [3.042, 6.964, 24.366], [1.396, -0.103, 20.67], [1.335, 6.976, 20.678], [0.18, 1.712, 22.354], [9.435, 1.712, 23.941], [3.039, 3.464, 24.37], [9.312, 3.394, 20.132], [5.481, 3.462, 24.314], [9.438, 8.712, 23.945], [1.244, 5.294, 18.628], [9.435, 5.212, 23.942], [0.234, -0.036, 24.314], [9.244, 5.462, 16.148], [1.598, 3.464, 22.841], [2.712, 8.714, 22.555], [2.678, 0.097, 19.093], [5.434, 5.213, 22.357], [2.794, 3.938, 16.859], [6.669, 7.047, 20.675], [1.356, 3.518, 20.652], [8.292, -0.035, 24.369], [4.186, 8.714, 23.944], [6.848, -0.037, 22.843], [8.544, 7.29, 16.842], [10.324, 8.898, 20.268], [7.879, 7.009, 18.802], [9.367, 0.12, 20.46], [2.709, 1.714, 22.556], [2.713, 5.212, 22.555], [5.429, 1.471, 20.291], [5.482, -0.035, 24.316], [1.598, -0.037, 22.84], [10.244, 8.589, 16.865], [3.593, 9.516, 14.764], [7.96, 8.714, 22.561], [1.6, 6.963, 22.84], [1.116, 9.795, 15.815], [8.291, 6.961, 24.368], [0.233, 6.965, 24.313], [6.848, 3.463, 22.84], [6.557, -0.165, 20.825], [10.428, 1.741, 20.279], [2.413, 3.445, 18.792], [6.529, 1.008, 18.668], [6.452, 5.562, 12.53], [4.88, 8.245, 16.354], [0.423, 4.37, 15.862], [5.852, 6.931, 14.905], [3.112, 0.482, 17.05], [8.14, 5.602, 14.477], [5.522, 2.647, 15.282], [6.438, 5.561, 18.569], [6.214, 3.434, 20.54], [6.45, 8.625, 18.465], [7.635, -0.199, 17.686], [8.353, 3.683, 16.335], [10.206, 6.889, 12.525], [5.618, 2.816, 17.005], [9.251, 1.854, 15.39], [9.082, 5.317, 18.386], [1.971, 5.421, 16.099], [7.613, 3.371, 18.431], [8.914, 9.036, 18.556], [3.052, 6.712, 17.076], [6.392, -0.36, 16.439], [2.003, 3.492, 12.706], [9.459, 4.917, 11.924], [3.687, 8.773, 18.687], [2.568, 0.3, 15.367]]}, "notes_on_the_results": {"known_limit": "Where our DFT code holds a lanthanide's 4f shell in the core, it uses pslibrary's PAW files with an added f projector. That projector was set by agreement with VASP, so a repeat in VASP isn't wholly independent. "}, "run_times": ["melt and quench of 2 cells with the learned potential PET-MAD, 64 runs (170 atoms): 2,180 to 5,684 s each on 4 vCPUs (AMD EPYC, Intel Xeon).", "r²SCAN relaxation in our DFT code, 128 runs (170 atoms): 143 to 1,262 s each on 16 vCPUs (AMD EPYC, Intel Xeon).", "HSE06 single point in our DFT code, 4 runs (170 atoms): 430 to 771 s each on 16 vCPUs (AMD EPYC, Intel Xeon)."]}